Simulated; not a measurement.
{"formula": "Pd5InP", "space_group": "P4/mmm", "property": "orbital make-up of the electronic states", "method": {"name": "r²SCAN, with Löwdin's projections of the states", "program": "our DFT code", "known_error": "In our tests on 61 crystals, our DFT code and VASP agreed within 0.05 eV on a centre and 1 point on a share nine times in ten, but another choice of orbitals often changes a share by 10 to 60% of itself, and typically moves a centre by 0.1 eV, or by 0.3 for an early metal's d and 0.7 for a metal's p."}, "notes": ["Our DFT code projects the states on free atoms' orbitals, made orthogonal by Löwdin's method, and our own script averages over energy, so counts and shares are approximate.", "A shell's centre is the mean energy of the middle 80% of its filled states, over all its element's atoms, and its marks are the means around their 10% and 90% points. Its count includes its share of the bonds, so a formally empty shell has one too.", "Energies are from the Fermi level, and states are counted down to −12 eV, or −17 for In 5s, In 5p and P 3p. A shell may have gaps between its marks, so its centre is a mean and needn't be a level. Weight in a distant band can pull a mark far out, and the centre too.", "Densities of states are of both spins, and are converged to about 5%, except beside narrow peaks and in dips. Those at the Fermi level are averaged over about 0.1 eV, so beside a steep edge they take in its tail.", "The rest of the states lies in shells that aren't named, such as most elements' outer s, or in no orbital, as between the atoms. Most metals' empty p shells aren't projected on, so their neighbours' counts and shares take in part of that weight.", "These states are calculated without spin–orbit coupling, which would split In 5p."], "values": {"filled_shells": {"Pd 4d": {"electrons_per_atom": 9.2, "centre_eV": -3.22, "lower_mark_eV": -5.4, "upper_mark_eV": -1.5}, "In 5s": {"electrons_per_atom": 1.2, "centre_eV": -6.16, "lower_mark_eV": -8.1, "upper_mark_eV": -1.0}, "In 5p": {"electrons_per_atom": 2.0, "centre_eV": -3.82, "lower_mark_eV": -6.1, "upper_mark_eV": -1.1}, "P 3p": {"electrons_per_atom": 3.5, "centre_eV": -5.35, "lower_mark_eV": -6.9, "upper_mark_eV": -1.1}}, "states_at_the_fermi_level_per_eV_per_atom": 0.15, "mean_states_per_eV_per_atom_in_ranges_from_the_fermi_level": {"−1.5 to 0 eV": 0.57, "−0.3 to 0 eV": 0.14, "0 to 0.3 eV": 0.19, "0 to 1.5 eV": 0.35}, "shares_at_the_fermi_level_percent": {"Pd 4d": 50, "P 3p": 18, "In 5p": 14, "In 5s": 4, "the rest": 13}, "states_at_the_fermi_level_per_eV_per_atom_of_its_element": {"Pd 4d": 0.11, "In 5s": 0.048, "In 5p": 0.15, "P 3p": 0.19}}, "structure": {"cell": {"a": 3.946, "c": 6.97}, "sites": [["Pd", "1a", 0, 0, 0], ["Pd", "4i", 0, 0.5, 0.299], ["In", "1c", 0.5, 0.5, 0], ["P", "1b", 0, 0, 0.5]], "relaxed_in": "r²SCAN", "starting_structure": "a calculated one from the Materials Project"}, "ground_state": {"method": "r²SCAN", "program": "our DFT code", "energy_above_hull_meV_per_atom": 0, "magnetic_order": "none"}, "notes_on_the_results": {"notes": ["Within 1.5 eV of the Fermi level the density of states, per eV and atom and averaged over about 0.1 eV, is highest (1.12) at −1.35 eV. Within 1.5 eV of the Fermi level it is lowest (0.14) at −0.15 eV."]}, "run_times": {"this_property": ["Our DFT code, r²SCAN single point with density of states (7 atoms, 405 k-points, 2,890-point k-mesh for the density of states): 18 s on 4 vCPUs (AMD EPYC)."]}}